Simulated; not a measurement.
{"formula": "C9H13N5S2", "space_group": "P-1", "property": "electric field gradients and quadrupole couplings", "method": {"name": "r²SCAN+rVV10", "program": "dft", "known_error": "In our tests on 74 crystals, 83 quadrupole couplings of various elements lay typically 10% from the measured ones, and within 25% four times in five, though small ones can be far off."}, "notes": ["The gradients are for atoms at rest. Vzz is the tensor's principal value of largest size. A coupling is the size of eQVzz/h, for the isotope's tabulated quadrupole moment Q (Stone, IAEA, INDC(NDS)-0833, 2021). A site's number counts its element's sites in the structure's order.", "Our tests had no ²H, and no ¹⁴N in a molecule. Where water or a CH₃, NH₃ or NH₄ group turns, a measured coupling is an average, and can be far smaller.", "The remaining notes are on the crystal's structure and ground state.", "In a crystal of molecules, the gap in r²SCAN+rVV10 was typically 35 to 45% narrower than by G₀W₀ in our tests."], "caution": "Some of these results are doubtful; see the notes after them.", "values": {"sites": {"C1": {"Vzz_1e21_V_per_m2": 1.51, "asymmetry": 0.48}, "C2": {"Vzz_1e21_V_per_m2": -2.4, "asymmetry": 0.49}, "C3": {"Vzz_1e21_V_per_m2": 3.25, "asymmetry": 0.13}, "C4": {"Vzz_1e21_V_per_m2": 3.68, "asymmetry": 0.05}, "C5": {"Vzz_1e21_V_per_m2": -2.36, "asymmetry": 0.51}, "C6": {"Vzz_1e21_V_per_m2": 2.24, "asymmetry": 0.82}, "C7": {"Vzz_1e21_V_per_m2": 1.44, "asymmetry": 0.48}, "C8": {"Vzz_1e21_V_per_m2": 3.21, "asymmetry": 0.15}, "C9": {"Vzz_1e21_V_per_m2": 2.24, "asymmetry": 0.8}, "H1": {"Vzz_1e21_V_per_m2": 2.76, "asymmetry": 0.05, "isotope": "2H", "quadrupole_coupling_size_MHz": 0.191, "highest_NQR_line_MHz": 0.146}, "H2": {"Vzz_1e21_V_per_m2": 3.16, "asymmetry": 0.2, "isotope": "2H", "quadrupole_coupling_size_MHz": 0.219, "highest_NQR_line_MHz": 0.175}, "H3": {"Vzz_1e21_V_per_m2": 2.9, "asymmetry": 0.09, "isotope": "2H", "quadrupole_coupling_size_MHz": 0.2, "highest_NQR_line_MHz": 0.155}, "H4": {"Vzz_1e21_V_per_m2": 3.17, "asymmetry": 0.2, "isotope": "2H", "quadrupole_coupling_size_MHz": 0.219, "highest_NQR_line_MHz": 0.175}, "H5": {"Vzz_1e21_V_per_m2": 2.77, "asymmetry": 0.07, "isotope": "2H", "quadrupole_coupling_size_MHz": 0.191, "highest_NQR_line_MHz": 0.147}, "H6": {"Vzz_1e21_V_per_m2": 2.8, "asymmetry": 0.05, "isotope": "2H", "quadrupole_coupling_size_MHz": 0.193, "highest_NQR_line_MHz": 0.148}, "H7": {"Vzz_1e21_V_per_m2": 2.8, "asymmetry": 0.05, "isotope": "2H", "quadrupole_coupling_size_MHz": 0.193, "highest_NQR_line_MHz": 0.147}, "H8": {"Vzz_1e21_V_per_m2": 2.78, "asymmetry": 0.06, "isotope": "2H", "quadrupole_coupling_size_MHz": 0.192, "highest_NQR_line_MHz": 0.147}, "H9": {"Vzz_1e21_V_per_m2": 2.72, "asymmetry": 0.06, "isotope": "2H", "quadrupole_coupling_size_MHz": 0.188, "highest_NQR_line_MHz": 0.144}, "H10": {"Vzz_1e21_V_per_m2": 3.08, "asymmetry": 0.22, "isotope": "2H", "quadrupole_coupling_size_MHz": 0.213, "highest_NQR_line_MHz": 0.171}, "H11": {"Vzz_1e21_V_per_m2": 3.07, "asymmetry": 0.22, "isotope": "2H", "quadrupole_coupling_size_MHz": 0.212, "highest_NQR_line_MHz": 0.171}, "H12": {"Vzz_1e21_V_per_m2": 2.88, "asymmetry": 0.1, "isotope": "2H", "quadrupole_coupling_size_MHz": 0.199, "highest_NQR_line_MHz": 0.154}, "H13": {"Vzz_1e21_V_per_m2": 2.74, "asymmetry": 0.06, "isotope": "2H", "quadrupole_coupling_size_MHz": 0.19, "highest_NQR_line_MHz": 0.145}, "N1": {"Vzz_1e21_V_per_m2": -8.08, "asymmetry": 0.34, "Vzz_axis": "at 60° to its shortest bond (to C)", "isotope": "14N", "quadrupole_coupling_size_MHz": 3.99, "highest_NQR_line_MHz": 3.34}, "N2": {"Vzz_1e21_V_per_m2": -7.0, "asymmetry": 0.43, "Vzz_axis": "at 85° to the line to its nearest atom, an H", "isotope": "14N", "quadrupole_coupling_size_MHz": 3.46, "highest_NQR_line_MHz": 2.97}, "N3": {"Vzz_1e21_V_per_m2": -7.21, "asymmetry": 0.43, "Vzz_axis": "at 86° to the line to its nearest atom, an H", "isotope": "14N", "quadrupole_coupling_size_MHz": 3.57, "highest_NQR_line_MHz": 3.06}, "N4": {"Vzz_1e21_V_per_m2": -7.87, "asymmetry": 0.43, "Vzz_axis": "at 89° to the line to its nearest atom, an H", "isotope": "14N", "quadrupole_coupling_size_MHz": 3.89, "highest_NQR_line_MHz": 3.33}, "N5": {"Vzz_1e21_V_per_m2": -7.89, "asymmetry": 0.43, "Vzz_axis": "at 90° to the line to its nearest atom, an H", "isotope": "14N", "quadrupole_coupling_size_MHz": 3.9, "highest_NQR_line_MHz": 3.34}, "S1": {"Vzz_1e21_V_per_m2": 20.9, "asymmetry": 0.69, "isotope": "33S", "quadrupole_coupling_size_MHz": 35.1, "highest_NQR_line_MHz": 18.9}, "S2": {"Vzz_1e21_V_per_m2": 20.8, "asymmetry": 0.64, "isotope": "33S", "quadrupole_coupling_size_MHz": 34.9, "highest_NQR_line_MHz": 18.6}}}, "structure": {"cell": {"a": 5.807, "b": 9.292, "c": 10.934, "alpha": 89.26, "beta": 73.73, "gamma": 75.2}, "sites": [["C", "2i", 0.0314, 0.2321, 0.3378], ["C", "2i", 0.0994, 0.0767, 0.3208], ["C", "2i", 0.1273, 0.6124, 0.0715], ["C", "2i", 0.1538, 0.6906, 0.7135], ["C", "2i", 0.1666, 0.9201, 0.8015], ["C", "2i", 0.1843, 0.1491, 0.9115], ["C", "2i", 0.2594, 0.7653, 0.7829], ["C", "2i", 0.2739, 0.5984, 0.3575], ["C", "2i", 0.3495, 0.8421, 0.3841], ["H", "2i", 0.0134, 0.5519, 0.1381], ["H", "2i", 0.0595, 0.8129, 0.331], ["H", "2i", 0.1171, 0.2881, 0.3917], ["H", "2i", 0.1334, 0.8261, 0.1354], ["H", "2i", 0.1114, 0.5633, 0.3525], ["H", "2i", 0.1296, 0.582, 0.9753], ["H", "2i", 0.2176, 0.5701, 0.6977], ["H", "2i", 0.3158, 0.5802, 0.0798], ["H", "2i", 0.3242, 0.5598, 0.4436], ["H", "2i", 0.3556, 0.0533, 0.4216], ["H", "2i", 0.4011, 0.9408, 0.9075], ["H", "2i", 0.4065, 0.7075, 0.8226], ["H", "2i", 0.4302, 0.5487, 0.2745], ["N", "2i", 0.0053, 1.0038, 0.2511], ["N", "2i", 0.0328, 0.7713, 0.1], ["N", "2i", 0.2123, 0.759, 0.3576], ["N", "2i", 0.2579, -0.0002, 0.875], ["N", "2i", 0.2738, 0.9936, 0.3768], ["S", "2i", 0.368, 0.2248, 0.972], ["S", "2i", 0.3925, 0.2317, 0.5698]], "relaxed_in": "r²SCAN+rVV10", "starting_structure": "a measured one from the Crystallography Open Database"}, "ground_state": {"method": "r²SCAN+rVV10", "program": "dft", "energy_above_hull_meV_per_atom": 137, "magnetic_order": "none"}, "notes_on_the_results": {"notes": ["By Löwdin's projections, N1's p orbital along the axis of Vzz holds 1.57 electrons, and the two across it 1.21 each on average; N4's p orbital along the axis of Vzz holds 1.60 electrons, and the two across it 1.23 each on average; N5's p orbital along the axis of Vzz holds 1.60 electrons, and the two across it 1.23 each on average. These counts move charge from anions to cations, so they compare only between sites with like neighbours, and to about 0.03 electron. In our tests such counts followed large changes of a gradient, but not always those of about 10%.", "Where the asymmetry is near 1, Vzz's sign and axis say little."]}, "run_times": {"this_property": ["r²SCAN+rVV10 single point with electric field gradients (58 atoms, 84 k-points): 26 s on 16 vCPUs (AMD EPYC).", "r²SCAN+rVV10 single point (58 atoms, 84 k-points): 34 s on 16 vCPUs (AMD EPYC).", "Together these used 16 vCPU-minutes."]}}